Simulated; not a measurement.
{"formula": "MnCo4In", "space_group": "F-43m", "property": "optical response and colour of a metal", "method": {"name": "r²SCAN", "program": "our DFT code", "known_error": "In our tests on 21 metals, its reflectance near 633 nm missed the measured one by 4 percentage points in the median, but by 19 to 28 in copper, TiN and AuAl₂, and in an earlier test by 38 in VN."}, "notes": ["The spectrum is that of independent particles, without local fields or spin–orbit coupling. The free electrons' damping isn't calculated, but taken as 0.1 eV. The transitions between bands are smeared by 0.1 eV, and their lifetimes, which would smooth peaks and dips, are left out.", "A reflectance is a flat surface's at normal incidence, and the colour is that of its mirror reflection in daylight. They and ε are means over polarisations. The film is free-standing and has that mean ε, and the sunlight is AM1.5G. The sphere is far smaller than the wavelength, and a value for a range is a mean over photon energy.", "These are the figures of the magnetic order that is given, and can change much with that order. The plasma energy and colour can be far off if the moments are false.", "The lowest plasmon is taken as the first energy at which ε₁ rises through zero with an ε₂ under 2, or under 5 if that zero is sharp. The strongest peak of energy loss can lie far higher. Over 8 eV ε₁ often grazes zero, so the plasmon can be many eV wide, and another zero could have counted. Its energy hasn't been tested against measurement.", "The remaining notes are on the crystal's structure and ground state.", "r²SCAN puts the magnetic metals Cr, Fe and Co too low in energy beside many of their compounds, so one that has been made can seem unstable, most of all where that element is among its competing phases.", "r²SCAN can give a metal moments that are too large, or that the real one lacks, and can choose the wrong order."], "structure": {"cell": {"a": 6.779}, "sites": [["Mn", "4a", 0, 0, 0], ["Co", "16e", 0.6258, 0.6258, 0.6258], ["In", "4c", 0.25, 0.25, 0.25]], "relaxed_in": "r²SCAN", "starting_structure": "a calculated one from the Alexandria database"}, "values": {"unscreened_plasma_energy_of_free_electrons_eV": 5.84, "lowest_plasmon_eV": 14.96, "interband_onset_eV": null, "reflectance_percent": {"450 nm": 56, "550 nm": 59, "633 nm": 61, "650 nm": 63}, "permittivity_at_633_nm": {"ε1": -7.6, "ε2": 17}, "interband_ε2": {"0.5 eV": 135, "0.75 eV": 46, "1 eV": 28, "1.25 eV": 23, "1.5 eV": 15, "2 eV": 17, "3 eV": 12, "5 eV": 6.5}, "plasmonic_quality_−ε1/ε2_at_633_nm": 0.46, "colour_CIELAB": {"L*": 81, "a*": 3, "b*": 3, "C*": 4}, "sunlight_absorbed_by_an_opaque_piece_percent": 31, "daylight_through_a_10_nm_film_percent": 28, "absorption_of_a_small_sphere_in_water_um2_per_um3": {"400 to 700 nm": 18, "700 to 1350 nm": 4.5}, "mean_interband_ε2_from_800_to_2500_nm": 38}, "ground_state": {"method": "r²SCAN", "program": "our DFT code", "energy_above_hull_meV_per_atom": 77, "magnetic_order": "ferromagnetic"}, "repeats": [{"of": "a metal's optical spectrum", "report": ["Where the record gives no value, any figure that this repeat has for it isn't a value either.", "Optical spectrum by independent particles, in VASP with r²SCAN, on the structure that r²SCAN relaxed in our DFT code, without local fields or spin–orbit coupling. It takes from our DFT code what the highest bands add to ε₁. The free electrons' damping isn't calculated, but taken as 0.1 eV. VASP smears the transitions by 0.15 eV, against 0.1 in our DFT code, so more of the lowest ones' absorption can show at 0.5 eV. VASP's usual k-meshes left some of the spectrum's values unsettled, so they are all from a denser run.", "The free electrons' plasma energy is 5.50 eV. With the other transitions, the lowest plasmon lies at 14.94 eV, where the mean ε₁ rises through zero and ε₂, with the free electrons' part, is 1.4.", "The transitions between bands give a mean ε₂ of 138 at 0.5 eV, 33 at 1 eV, 16 at 2 eV, 12 at 3 eV and 6.6 at 5 eV. It is already over 1 at 0.3 eV, the lowest energy that is looked at, so no onset is given. A clear window, in which it stays under 1 just above the plasmon, is looked for only where the plasmon lies under 5 eV.", "At 633 nm (1.96 eV) the mean ε is −8.0 + 17i, so that −ε₁/ε₂ is 0.47, and a flat surface reflects 62%, as a mean over polarisations.", "It reflects 56% at 450 nm, 58% at 550 nm and 62% at 650 nm. In daylight that is a lightness L* of 81, with a* = 3 (red is positive and green negative) and b* = 3 (yellow is positive and blue negative), for a chroma of 4.", "An opaque piece absorbs 31% of sunlight (AM1.5G), and a free film 10 nm thick would pass 28% of daylight.", "A sphere of it in water, far smaller than the wavelength, has a cross-section for absorption, in μm² for each μm³, of 18 from 400 to 700 nm and 4.6 from 700 to 1350 nm, as means over photon energy. It has no strong, clear peak between 0.5 and 5 eV, but rises to 78 by 5 eV. The sphere's plasmon needs ε₁ near −3.5 and a small ε₂.", "From 800 to 2500 nm the transitions between bands give a mean ε₂ of 38. Within that range their ε₂ is 138 at 0.5 eV, 39 at 0.75 eV, 33 at 1 eV, 23 at 1.25 eV and 15 at 1.5 eV.", "These values are from the mean of the spectra on several k-meshes, whose plasma energies are 5.5, 5.5 and 5.5 eV."]}], "notes_on_the_results": {"notes": ["With the transitions between bands, the lowest plasmon lies at 14.96 eV, where the mean ε₁ rises through zero and ε₂, with the free electrons' part, is 1.4.", "The mean ε₂ of the transitions between bands is already over 1 at 0.3 eV, the lowest energy that is looked at, so no onset is given. A clear window, in which it stays under 1 just above the plasmon, is looked for only where the plasmon lies under 5 eV.", "The absorption of a small sphere of it in water has no strong, clear peak between 0.5 and 5 eV, but rises to 79 μm² per μm³ by 5 eV. The sphere's plasmon needs ε₁ near −3.5 and a small ε₂."]}, "run_times": {"this_property": ["Our DFT code, r²SCAN single point with independent-particle optics (6 atoms, 11×11×11 k-mesh, 105 bands, k·p interpolation between the k-points, spin-polarised): 1.9 min on 4 vCPUs (Intel Xeon)."]}}